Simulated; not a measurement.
{"formula": "VSe2", "space_group": "P-3m1", "property": "the elastic constants, and the bulk, shear and Young's moduli", "method": {"name": "small strains, starting from the crystal as relaxed in OFR2", "program": "VASP 6.6.1", "run_in": "OFR2", "as_run": ["VASP strained the relaxed crystal, in OFR2."], "in_general": "The cell is strained slightly along each independent direction, its atoms are relaxed, and the elastic constants are read from the stresses, in the ground state's own method and magnetic order. The moduli are Hill's means for a dense polycrystal at 0 K. They say how a perfect crystal gives at first, and nothing of when it yields or breaks. Our DFT code, VASP or ABINIT gives the forces and stresses, and our own scripts fit the constants to them. Outside our DFT code they also relax the atoms, and they correct VASP's stress for its cutoff.", "caveats": ["The ground state's runs didn't search the filling of the open d or f shell, so a state of lower energy, perhaps with a gap, may have been missed."]}, "notes": ["VASP strained the relaxed crystal, in OFR2."], "values": {"bulk_modulus_in_GPa": null, "shear_modulus_in_GPa": null, "Young's_modulus_in_GPa": null}, "structure": {"cell": {"a": 3.338, "c": 6.131}, "sites": [["V", "1a", 0, 0, 0], ["Se", "2d", "1/3", "2/3", 0.2526]], "relaxed_in": "OFR2", "starting_structure": "a calculated one from the Materials Project"}, "notes_on_the_results": {"notes": ["Stiffness: no result. A strained cell's calculation didn't finish."]}, "run_times": {"this_calculation": ["The learned potential PET-OMat, finite-difference Hessian to precondition DFT's relaxation, 6 runs (12 atoms): 10 to 12 s each on 4 vCPUs (AMD EPYC), summing to 67 s.", "VASP, OFR2 relaxation in a fixed cell for the elastic constants (12 atoms, 850 k-points, spin-polarised, 3 steps): 82 min on 32 vCPUs (AMD EPYC).", "VASP, OFR2 relaxation in a fixed cell for the elastic constants, unfinished (12 atoms, 850 k-points, spin-polarised): 5.0 h on 32 vCPUs (AMD EPYC).", "Together these used 204 vCPU-hours."]}}